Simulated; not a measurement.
{"series": "Core levels after adsorption of light diatomic gases on bare Si₀.₅Ge₀.₅(100), with buckled dimers (p(2×2))", "what_changes": "the molecule", "about": "These values are gathered from the members' own records, and the series may have further members that aren't given here. A pair of members is compared in the methods that have both. The methods disagree on it if two put it in opposite orders, each by more than any stated margin, and it's otherwise too close to tell if one is within that margin. Signs are counted likewise. A percentage is null where the mean size is within the margin. Agreement between methods doesn't show that they're right.", "quantities": [{"quantity": "O 1s binding energy from the clean face's vacuum level, in eV", "methods_and_checks": ["Plane-wave PAW DFT in VASP 6.6.1, as the difference of total energies with and without a core hole, corrected on a surface for the hole's periodic images. Each functional takes the same structure, which r²SCAN+rVV10 in our DFT code relaxed, mostly from a learned potential's proposal. Each element's binding energies are tied to one measured line, so the functionals' agreement on their size shows little, and it's their changes between members that test them. The runs have a frozen core, and on our test molecules r²SCAN's 2p shifts of Al, Si, P and S were on average 6 to 7% larger than all-electron PySCF's, by up to 0.6 eV, and some metals' were off by as large a share or more. A small shift whose initial- and final-state parts nearly cancel can be off by a larger one. A member with unlike atoms of an element gives the sort that its note names. Unless the quantity names an element, that atom can be of another element from one member to the next, as the one that binds comes first. Outside metals each face has its own zero, its vacuum level, so a change of binding energy between faces includes that of their potentials, and spectra wouldn't show it as it stands. Members can differ in their site and coverage, and their own records have the known errors."], "members": [{"member": "CO", "note": "1s of O in CO, bonded to C; its own record has a doubt. Its energy was slow to settle, probably as electrons drifted into a level that the hole pulls down, so every functional's value may include some or all of that transfer.", "r²SCAN": 538.28, "HSE06": 538.41, "PBEsol": 538.08}, {"member": "O2", "note": "1s of O in O2, bonded to O, and to Si of the surface; its own record has a doubt. Its energy was slow to settle, probably as electrons drifted into a level that the hole pulls down, so every functional's value may include some or all of that transfer.", "r²SCAN": 536.39, "HSE06": 536.37, "PBEsol": 536.52}], "agreement": {"margin": 0.1, "all methods": {"on_each_member's_sign": {"agree": 2, "disagree": 0}, "on_each_pair's_order": {"agree": 1, "disagree": 0}}, "HSE06 against r²SCAN": {"on_each_member's_sign": {"agree": 2, "disagree": 0}, "on_each_pair's_order": {"agree": 1, "disagree": 0}, "mean_difference": 0.055, "mean_absolute_difference_as_percent_of_the_mean_size": 0.0, "mean_absolute_difference_in_changes_between_members_as_percent_of_their_mean_size": 7.9}, "PBEsol against r²SCAN": {"on_each_member's_sign": {"agree": 2, "disagree": 0}, "on_each_pair's_order": {"agree": 1, "disagree": 0}, "mean_difference": -0.035, "mean_absolute_difference_as_percent_of_the_mean_size": 0.0, "mean_absolute_difference_in_changes_between_members_as_percent_of_their_mean_size": 17.5}}}, {"quantity": "shift from the substrate's own line, of a surface atom that the species has changed, in eV", "methods_and_checks": ["Plane-wave PAW DFT in VASP 6.6.1, as the difference of total energies with and without a core hole, corrected on a surface for the hole's periodic images. Each functional takes the same structure, which r²SCAN+rVV10 in our DFT code relaxed, mostly from a learned potential's proposal. Each element's binding energies are tied to one measured line, so the functionals' agreement on their size shows little, and it's their changes between members that test them. The runs have a frozen core, and on our test molecules r²SCAN's 2p shifts of Al, Si, P and S were on average 6 to 7% larger than all-electron PySCF's, by up to 0.6 eV, and some metals' were off by as large a share or more. A small shift whose initial- and final-state parts nearly cancel can be off by a larger one. A member with unlike atoms of an element gives the sort that its note names. Unless the quantity names an element, that atom can be of another element from one member to the next, as the one that binds comes first. Outside metals each face has its own zero, its vacuum level, so a change of binding energy between faces includes that of their potentials, and spectra wouldn't show it as it stands. Members can differ in their site and coverage, and their own records have the known errors."], "members": [{"member": "CO", "note": "2p3/2 of surface Si bonded to Si and 2 Ge, and to C of the species", "r²SCAN": 0.65, "HSE06": 0.67, "PBEsol": 0.6}, {"member": "O2", "note": "2p3/2 of surface Si bonded to Si and 2 Ge, and to O of the species", "r²SCAN": 0.34, "HSE06": 0.36, "PBEsol": 0.3}], "agreement": {"margin": 0.1, "all methods": {"on_each_member's_sign": {"agree": 2, "disagree": 0}, "on_each_pair's_order": {"agree": 1, "disagree": 0}}, "HSE06 against r²SCAN": {"on_each_member's_sign": {"agree": 2, "disagree": 0}, "on_each_pair's_order": {"agree": 1, "disagree": 0}, "mean_difference": 0.02, "mean_absolute_difference_as_percent_of_the_mean_size": 4.0, "mean_absolute_difference_in_changes_between_members_as_percent_of_their_mean_size": 0.0}, "PBEsol against r²SCAN": {"on_each_member's_sign": {"agree": 2, "disagree": 0}, "on_each_pair's_order": {"agree": 1, "disagree": 0}, "mean_difference": -0.045, "mean_absolute_difference_as_percent_of_the_mean_size": 9.1, "mean_absolute_difference_in_changes_between_members_as_percent_of_their_mean_size": 3.2}}}]}